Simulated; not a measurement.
{"formula": "Na2Ru2O7", "space_group": "C2/m", "property": "magnetic ordering temperature, exchange couplings and magnons", "method": {"name": "r²SCAN linear response, with a classical Monte Carlo", "program": "The DFT code and UppASD 6.0.2"}, "notes": ["The spins are turned slightly, with all the electrons free to relax, and the energy is mapped on E = −Σ J e·e over pairs of unit vectors, so a positive J favours parallel spins.", "The magnons are from linear spin-wave theory without anisotropy.", "The Curie–Weiss temperature is much rougher than an ordering temperature, and can have the wrong sign where couplings compete.", "A coupling's neighbours are the number of such pairs that an atom of its first site has, on average.", "With the same couplings, quantum spins S would have mean-field and Curie–Weiss temperatures (S + 1)/S times as large as these classical ones.", "An element's sites are numbered as they come in the structure.", "The remaining notes are on the crystal's structure and ground state.", "r²SCAN can choose the wrong magnetic order, or give one to a crystal that really has none."], "caution": "The crystal's structure or ground state is in some doubt; see the notes after the results.", "values": {"neel_temperature_K": 65, "mean_field_temperature_K": 590, "curie_weiss_temperature_K": -530, "model_keeps_the_order": true, "magnon_bandwidth_meV": 156, "fastest_magnon_speed_km_per_s": 73, "slowest_magnon_speed_km_per_s": 16, "mean_spins_with_what_they_induce_μB": {"Ru": 1.3}, "chief_couplings": [{"pair": "Ru–Ru", "distance_Å": 3.09, "neighbours": 1, "spins": "opposed", "J_meV": -7.4}, {"pair": "Ru–Ru", "distance_Å": 3.7, "neighbours": 1, "spins": "opposed", "J_meV": -133.8}, {"pair": "Ru–Ru", "distance_Å": 4.76, "neighbours": 1, "spins": "opposed", "J_meV": -0.8}, {"pair": "Ru–Ru", "distance_Å": 5.83, "neighbours": 4, "spins": "opposed", "J_meV": -0.23}, {"pair": "Ru–Ru", "distance_Å": 6.29, "neighbours": 2, "spins": "parallel", "J_meV": 3.6}]}, "structure": {"cell": {"a": 6.292, "b": 9.823, "c": 5.502, "beta": 101.4}, "sites": [["Na", "4g", 0, 0.3185, 0], ["Ru", "4i", 0.2557, 0, 0.3817], ["O", "2c", 0, 0, 0.5], ["O", "4i", 0.4312, 0, 0.6924], ["O", "8j", 0.2134, 0.1496, 0.2109]], "relaxed_in": "r²SCAN", "starting_structure": "a calculated one from the Alexandria database"}, "ground_state": {"method": "r²SCAN", "program": "dft", "energy_above_hull_meV_per_atom": 21, "magnetic_order": "antiferromagnetic"}, "notes_on_the_results": {"notes": ["In this calculation it is an insulator. The moment on O3 (0.21 μB) counts as induced, and not as a spin. Induced moments are by Hirshfeld's partitioning.", "All of one atom's couplings add up to: Ru +153 meV. In such a sum each counts as positive where it favours this order. The model fades them out between 7 and 14 Å, and each sum is of the faded ones, though the chief couplings are given whole. In the model, parallel spins lie 145 meV per spin above this order, with the structure held.", "In the model this order is stable against every small turn, so no spiral, canting or other order lies lower.", "The response is on a k-mesh of 90 points, with a smearing of 0.05 eV.", "Moments on 4d and 5d elements, here Ru, often shrink when they're turned far, which this model leaves out.", "The remaining notes are on the crystal's structure and ground state.", "Without a U, the gap in r²SCAN of a compound with moments on an open d shell can be several times too narrow.", "The ground state leaves out spin–orbit coupling, which is strong on Ru, and can change or remove the moments, and with them the order and any gap."]}, "run_times": {"this_property": ["r²SCAN single point (22 atoms, 48 k-points, spin-polarised, light settings): 4 s on 16 vCPUs (AMD EPYC).", "r²SCAN single point with exchange couplings (22 atoms, 90 k-points, spin-polarised): 2.9 min on 16 vCPUs (Intel Xeon).", "UppASD, classical Heisenberg Monte Carlo temperature scan with the model's ground state and spin waves (4 spins and 292 couplings per cell, supercells of some thousands of spins): 3.0 min on 2 vCPUs (AMD EPYC).", "Together these used 53 vCPU-minutes."]}}